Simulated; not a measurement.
{"formula": "Cs4PbU3O12", "space_group": "Im-3m", "property": "refractive index and optical absorption", "method": {"name": "r²SCAN with spin–orbit coupling, by independent particles, with the shift that would give HSE06's gap without the coupling, and without excitons, local fields or phonons", "program": "dft", "known_error": "In our tests it missed 15 measured gaps of compounds of Tl, Pb or Bi by 0.4 eV on average, mostly too low, and eight refractive indices were 4% too high."}, "notes": ["Each transition is smeared by 0.1 eV, which limits how well an onset is placed.", "The remaining notes are on the crystal's structure and ground state.", "Where empty 5f levels set the gap, that in r²SCAN can be far narrower than a hybrid functional's, and we haven't tested it against measurement.", "With spin–orbit coupling a gap in r²SCAN is usually too narrow, so it needn't be nearer the real one than the gap without."], "caution": "Some of these results are doubtful; see the notes after them.", "structure": {"cell": {"a": 8.914}, "sites": [["Cs", "8c", 0.25, 0.25, 0.25], ["Pb", "2a", 0, 0, 0], ["U", "6b", 0, 0.5, 0.5], ["O", "12d", 0.25, 0, 0.5], ["O", "12e", 0.284, 0, 0]], "relaxed_in": "r²SCAN", "starting_structure": "a calculated one from the Alexandria database"}, "values": {"refractive_index_at_long_wavelengths": 2.11, "electronic_permittivity": 4.44, "refractive_index_at_589_nm": 2.18, "abbe_number": 19, "onset_of_direct_absorption_at_1_per_μm_eV": 3.43, "onset_above_band_gap_eV": 0.18, "onset_of_direct_absorption_at_10_per_μm_eV": 3.94, "direct_absorption_at_589_nm_per_μm": 0, "efficiency_of_an_ideal_solar_cell_0.5_μm_thick_by_direct_absorption_percent": 1.5}, "ground_state": {"method": "r²SCAN", "program": "dft", "energy_above_hull_meV_per_atom": 15, "magnetic_order": "none"}, "notes_on_the_results": {"notes": ["Every transition is moved up by 1.58 eV, which without the coupling would make the least direct gap 3.78 eV, as in HSE06. The coupling narrows r²SCAN's least direct gap by 0.43 eV, to 1.77 eV, which the shift makes 3.35 eV. It narrows r²SCAN's band gap by 0.47 eV, and the same change turns the 3.72 eV in HSE06 into 3.25 eV.", "Up to 10 eV, the mean ε₂, smoothed by 0.1 eV, has peaks of 3.7 at 5.2 eV, 4.2 at 6.3 eV and 4.1 at 8.0 eV.", "Without the coupling, by the same functional and shift, absorption would reach 1 per μm at 3.96 eV, which is 0.24 eV above its band gap of 3.72 eV; the index at 589 nm would be 2.17; the Abbe number would be 20.8; a film's efficiency would be 0.2%.", "With an empty 5f shell, the real absorption can begin far under HSE06's gap. UO₃'s begins about 1 eV under it (Wei et al., Chem. Sci. 16, 6744, 2025), and uranyl salts absorb from 2.5 eV (Skrodzki et al., Sci. Rep. 8, 11629, 2018), though our HSE06 gives UO₂F₂ a gap of 5.0 eV. r²SCAN misplaces the f levels of uranium, so the transitions from or to them are unreliable.", "HSE06's own gap with the coupling is 3.04 eV, where this spectrum takes 3.25."]}, "run_times": {"this_property": ["HSE06 single point with band energies, 2 runs (20 atoms, 3×3×3 k-mesh): 54 s (bands at 1 k-point) and 83 s (bands at 3 k-points) on 16 vCPUs (Intel Xeon).", "r²SCAN+SOC single point with band energies (20 atoms, 3×3×3 k-mesh, with a search for the band edges over many further k-points): 13 s on 16 vCPUs (Intel Xeon).", "r²SCAN+SOC single point with independent-particle optics (20 atoms, 32 k-points, 6,912-point k-mesh for the optics, 214 empty bands): 87 min on 32 vCPUs (Intel Xeon).", "r²SCAN single point with independent-particle optics (20 atoms, 32 k-points, 6,912-point k-mesh for the optics, 189 bands): 2.5 min on 16 vCPUs (Intel Xeon).", "r²SCAN single point with independent-particle optics (20 atoms, 4×4×4 k-mesh, 189 bands, k·p interpolation between the k-points): 90 s on 4 vCPUs (Intel Xeon).", "Together these used 48 vCPU-hours."]}}